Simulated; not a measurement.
{"formula": "RbYMgBr6", "space_group": "P-31c", "property": "orbital make-up of the electronic states", "method": {"name": "r²SCAN+rVV10, with Löwdin's projections of the states", "program": "our DFT code", "known_error": "In our tests on 61 crystals, our DFT code and VASP agreed within 0.05 eV on a centre and 1 point on a share nine times in ten, but another choice of orbitals often changes a share by 10 to 60% of itself, and typically moves a centre by 0.1 eV, or by 0.3 for an early metal's d and 0.7 for a metal's p."}, "notes": ["Our DFT code projects the states on free atoms' orbitals, made orthogonal by Löwdin's method, and our own script averages over energy, so counts and shares are approximate.", "A shell's centre is the mean energy of the middle 80% of its filled states, over all its element's atoms, and its marks are the means around their 10% and 90% points. Its count includes its share of the bonds, so a formally empty shell has one too.", "Energies are from the valence-band top, and states are counted down to −17 eV. A shell may have gaps between its marks, so its centre is a mean and needn't be a level. Weight in a distant band can pull a mark far out, and the centre too.", "The shares of the highest filled and the lowest empty state are means over any states that are degenerate with them. Those within 0.3 eV can differ, since a flatter band nearby can outweigh that state.", "The rest of the states lies in shells that aren't named, such as most elements' outer s, or in no orbital, as between the atoms. Most metals' empty p shells aren't projected on, so their neighbours' counts and shares take in part of that weight.", "The d shell of Y is wide enough to take in part of the neighbours' states, so its weight in the filled states can be too high.", "These states are calculated without spin–orbit coupling, which would split Br 4p and Rb 4p.", "The remaining notes are on the crystal's structure and ground state.", "The gap of a halide in r²SCAN+rVV10 is typically 25 to 35% too narrow, by our tests."], "structure": {"cell": {"a": 7.082, "c": 14.676}, "sites": [["Rb", "2b", 0, 0, 0], ["Y", "2c", "1/3", "2/3", 0.25], ["Mg", "2d", "2/3", "1/3", 0.25], ["Br", "12i", 0.0122, 0.3785, 0.6424]], "relaxed_in": "r²SCAN+rVV10", "starting_structure": "a calculated one from the Alexandria database"}, "values": {"filled_shells": {"Rb 4p": {"electrons_per_atom": 6.0, "centre_eV": -8.74, "lower_mark_eV": -8.8, "upper_mark_eV": -8.7}, "Y 4d": {"electrons_per_atom": 1.6, "centre_eV": null, "lower_mark_eV": null, "upper_mark_eV": -0.6}, "Br 4p": {"electrons_per_atom": 5.6, "centre_eV": -1.04, "lower_mark_eV": -2.2, "upper_mark_eV": -0.2}}, "shares_within_0.3_eV_of_the_valence_band_top_percent": {"Br 4p": 98, "Y 4d": 1, "the rest": 1}, "shares_within_0.3_eV_of_the_conduction_band_bottom_percent": {"Y 4d": 80, "Br 4p": 8, "the rest": 12}, "shares_of_the_highest_filled_state_percent": {"Br 4p": 99, "Y 4d": 1, "the rest": 1}, "shares_of_the_lowest_empty_state_percent": {"Y 4d": 73, "Br 4p": 4, "the rest": 23}}, "ground_state": {"method": "r²SCAN+rVV10", "program": "our DFT code", "energy_above_hull_meV_per_atom": 27, "magnetic_order": "none"}, "notes_on_the_results": {"notes": ["Part of Y 4d lies far down, among the s bands, which pull its lower mark down to −12.8 eV, and can pull its centre too, which comes out at −2.64 eV, so neither is given as a value.", "The highest energy at which Rb 4p holds most of the states is −8.71 eV, and the next band begins 5.75 eV above that."]}, "run_times": {"this_property": ["Our DFT code, r²SCAN+rVV10 single point with density of states (18 atoms, 48 k-points, 324-point k-mesh for the density of states): 31 s on 16 vCPUs (AMD EPYC)."]}}